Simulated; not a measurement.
{"formula": "CaAlSiO4(OH)", "space_group": "P2_12_12_1", "property": "refractive index and optical absorption", "method": {"name": "r²SCAN by independent particles, moved to HSE06's gap, without excitons, local fields, phonons or spin–orbit coupling", "program": "dft", "known_error": "In our tests on 54 crystals with direct gaps over 1.2 eV, it missed the refractive index measured below the gap by 3% on average, while Abbe numbers were about a quarter too high, and absorption near the edge was often only half the measured."}, "notes": ["The onsets share the error of HSE06's gap. In our tests on 19 crystals other than halides to which it gave over 6 eV, HSE06 missed the measured gap, mostly an edge of absorption, by 0.65 eV on average, and was usually too narrow.", "The remaining notes are on the crystal's structure and ground state.", "The gap in r²SCAN is typically 20 to 30% too narrow, by our tests."], "structure": {"cell": {"a": 5.68, "b": 7.048, "c": 8.529}, "sites": [["Ca", "4a", 0.0297, 0.1376, 0.3361], ["Al", "4a", 0.243, 0.2612, 0.9951], ["H", "4a", 0.0189, 0.9777, 0.0081], ["Si", "4a", 0.0124, 0.6192, 0.8099], ["O", "4a", 0.0046, 0.1039, 0.0652], ["O", "4a", 0.0101, 0.9286, 0.5715], ["O", "4a", 0.0726, 0.7878, 0.9316], ["O", "4a", 0.2322, 0.1475, 0.79], ["O", "4a", 0.2417, 0.6122, 0.6924]], "relaxed_in": "r²SCAN", "starting_structure": "a measured one from the Crystallography Open Database"}, "values": {"refractive_index_at_long_wavelengths": 1.7, "electronic_permittivity": 2.88, "refractive_index_at_589_nm": 1.71, "refractive_index_at_589_nm_by_polarisation": {"along a": 1.7, "along b": 1.71, "along c": 1.71}, "birefringence_at_long_wavelengths": 0.014, "birefringence_at_589_nm": 0.014, "abbe_number": 79, "onset_of_direct_absorption_at_1_per_μm_eV": 7.77, "onset_above_band_gap_eV": 0.41, "onset_of_direct_absorption_at_10_per_μm_eV": 8.65, "direct_absorption_at_589_nm_per_μm": 0, "efficiency_of_an_ideal_solar_cell_0.5_μm_thick_by_direct_absorption_percent": 0.0}, "ground_state": {"method": "r²SCAN", "program": "dft", "energy_above_hull_meV_per_atom": 0, "magnetic_order": "none"}, "notes_on_the_results": {"notes": ["Every transition is moved up by 1.03 eV, which makes the least direct gap 7.39 eV, as in HSE06. The band gap in HSE06 is 7.35 eV, and without phonons nothing is absorbed between the two.", "The transition across r²SCAN's least direct gap, at Γ, is forbidden or nearly so: its Kane energy 2|p|²/m is under 0.01 eV. The first transition at that point whose mean Kane energy is 1 eV or more lies 0.33 eV higher.", "Direct absorption that is under 1 per μm, but can still matter in a thick piece, begins at the least direct gap of 7.39 eV.", "Some polarisation reaches 1 per μm at 7.72 eV, and at 8.00 eV all of them do, a spread of 0.28 eV. By axis, it is first reached at 7.99 eV along a, 7.72 eV along b and 8.00 eV along c.", "Up to 14 eV, the mean ε₂, smoothed, has a peak of 3.6 at 10.9 eV."]}, "run_times": {"this_property": ["HSE06 single point with band energies (36 atoms, 16 k-points, bands at 1 k-point): 40 s on 16 vCPUs (AMD EPYC).", "r²SCAN single point with independent-particle optics, 2 runs (36 atoms, 48 k-points): 46 s (1 k-point for the optics, 82 empty bands) and 9.2 min (110 empty bands) on 4 vCPUs (AMD EPYC).", "Together these used 51 vCPU-minutes."]}}